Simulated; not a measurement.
{"formula": "TlAg2OsCl8", "space_group": "P-1", "property": "effective masses", "method": {"name": "r²SCAN+rVV10 without spin–orbit coupling or phonons, as the bare bands' conductivity masses, averaged over each edge's carriers at 300 K", "program": "The DFT code and BoltzTraP2 26.3.1", "known_error": "Our tests don't cover masses that fail their checks, or that are from a gap under 0.1 eV."}, "notes": ["Carrier masses, by BoltzTraP2 on the DFT code's bands in r²SCAN+rVV10 without spin–orbit coupling, whose gap is 0.07 eV. They are averaged over the carriers in all of a band edge's valleys at 300 K, with one relaxation time. The figures in these notes are only a guide, and aren't given as values.", "The remaining notes are on the crystal's structure and ground state.", "Without a U, the gap in r²SCAN+rVV10 of a compound with moments on an open d shell can be several times too narrow.", "The magnetic orders were compared without spin–orbit coupling, which is strong on Os, and can change which is lowest.", "r²SCAN+rVV10 can choose the wrong magnetic order, or give one to a crystal that really has none."], "caution": "Some of these results are doubtful; see the notes after them.", "structure": {"cell": {"a": 6.338, "b": 6.204, "c": 8.432, "alpha": 118.2, "beta": 90.23, "gamma": 95.45}, "sites": [["Tl", "1a", 0, 0, 0], ["Ag", "2i", 0.4764, 0.7482, 0.2188], ["Os", "1b", 0, 0, 0.5], ["Cl", "2i", -0.0085, 0.6717, 0.2107], ["Cl", "2i", 0.1688, 0.7793, 0.6082], ["Cl", "2i", 0.3246, 0.1596, 0.4524], ["Cl", "2i", 0.4708, 0.2906, 0.0929]], "relaxed_in": "r²SCAN+rVV10", "starting_structure": "a calculated one from the Alexandria database"}, "values": {"electron_mass_mₑ": null, "hole_mass_mₑ": null}, "ground_state": {"method": "r²SCAN+rVV10", "program": "dft", "energy_above_hull_meV_per_atom": 49, "magnetic_order": "antiferromagnetic"}, "notes_on_the_results": {"notes": ["Electrons: 1.74 mₑ at 21° from [11−1], 4.55 at 17° from [011] and 49.5 at 15° from [1−10], with a harmonic mean of 3.68. Their density-of-states mass, with all bands and valleys, is 4.68 mₑ. At the edge's own wavevector, the next band of its spin lies 0.23 eV higher. Among the states within 0.1 eV of the edge, that vertical distance falls to about 0.14 eV.", "Holes: 1.16 mₑ at 16° from [110], 2.48 at 20° from the normal to the ab plane and 10.2 at 14° from [1−10], with a harmonic mean of 2.20. Their density-of-states mass, with all bands and valleys, is 2.50 mₑ. At the edge's own wavevector, the next band of its spin lies 0.45 eV lower. Among the states within 0.1 eV of the edge, that vertical distance falls to about 0.10 eV.", "The magnetic cell is twice as large as the crystal's primitive cell. That folds the bands, so the next band can be the same one, brought from another wavevector.", "With a gap under 0.1 eV the masses are unsure, since a slight error in the levels could close it, or change a light mass greatly.", "The remaining notes are on the crystal's structure and ground state.", "The crystal's relaxation moved far from the starting structure."]}, "run_times": {"this_property": ["r²SCAN+rVV10 single point with band energies, 5 runs (24 atoms, 168 k-points, spin-polarised): from 2.0 min (bands at 61 k-points) to 5.7 min (bands at 320 k-points) on 16 vCPUs (Intel Xeon), summing to 18 min.", "BoltzTraP2, band interpolation and Boltzmann transport (24 atoms, 12 bands, 552 irreducible k-points): 6 s on 4 vCPUs (AMD EPYC).", "Together these used 4.7 vCPU-hours."]}}